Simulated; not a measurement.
{"formula": "CoCr2Se4", "space_group": "Fd-3m", "property": "Bader charges", "method": {"name": "r²SCAN, with Bader's analysis of the density", "program": "our DFT code", "known_error": "In our tests on over 100 crystals, our DFT code's and VASP's mean charges of an element differed by 0.01 e in the median, and by about 0.3 e at most, in perchlorates, where our DFT code's match a calculation with all the electrons."}, "notes": ["A Bader charge is not an oxidation state: in a salt it's usually smaller, and in an alloy it also counts how the atoms share the space.", "Our own script averages the atoms' charges, and gives any maximum of the density on a bond between two like atoms of a non-metal or metalloid to those atoms.", "The remaining notes are on the crystal's structure and ground state.", "r²SCAN's large moments can open a gap in a chalcogenide or pnictide of Fe, Co or Ni that is really a metal, as FeSe is, though a real gap may also be over twice as wide.", "r²SCAN can choose the wrong magnetic order, or give one to a crystal that really has none."], "structure": {"origin_choice": 2, "cell": {"a": 10.451}, "sites": [["Co", "8a", 0.125, 0.125, 0.125], ["Cr", "16d", 0.5, 0.5, 0.5], ["Se", "32e", 0.2581, 0.2581, 0.2581]], "relaxed_in": "r²SCAN", "starting_structure": "a calculated one from the Alexandria database"}, "values": {"mean_charges_e": {"Co": 0.83, "Cr": 1.28, "Se": -0.85}, "mean_basin_volumes_Å3": {"Co": 14.6, "Cr": 10.6, "Se": 26.8}}, "ground_state": {"method": "r²SCAN", "program": "our DFT code", "energy_above_hull_meV_per_atom": 0, "magnetic_order": "ferrimagnetic"}, "run_times": {"this_property": ["Our DFT code, r²SCAN single point with Bader charges (14 atoms, 5×5×5 k-mesh, spin-polarised): 50 s on 4 vCPUs (Intel Xeon)."]}}